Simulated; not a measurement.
{"formula": "Rh2FeSi", "space_group": "I4/mmm", "property": "magnetic moments under pressure", "method": {"name": "r²SCAN, from cells of slightly less and more volume with the shape and atoms relaxed, at 0 K", "program": "dft", "known_error": "In our tests of r²SCAN on three strongly magnetic metals, the net moment's fall with pressure was within 12% of the measured one in two of them, but three times too small in YFe₂, and in 29 crystals whose d ln m/d ln V was 1 or more, another meta-GGA found no magnetic order in half, and typically differed by a factor of two in the rest."}, "notes": ["The remaining notes are on the crystal's structure and ground state.", "r²SCAN puts the magnetic metals Cr, Fe and Co too low in energy beside many of their compounds, so one that has been made can seem unstable, most of all where that element is among its competing phases.", "r²SCAN can give a metal moments that are too large, or that the real one lacks, and can choose the wrong order."], "caution": "The crystal's structure or ground state is in some doubt; see the notes after the results.", "values": {"log_moment_slope_with_log_volume": 0.33, "hydrostatic_bulk_modulus_GPa": 239}, "structure": {"cell": {"a": 3.958, "c": 6.592}, "sites": [["Rh", "4d", 0, 0.5, 0.25], ["Fe", "2a", 0, 0, 0], ["Si", "2b", 0, 0, 0.5]], "relaxed_in": "r²SCAN", "starting_structure": "a calculated one from the Alexandria database"}, "ground_state": {"method": "r²SCAN", "program": "dft", "energy_above_hull_meV_per_atom": 51, "magnetic_order": "ferromagnetic"}, "notes_on_the_results": {"notes": ["With 2% less and more volume (steps of 0.02 in ln V), and the shape and atoms relaxed, in the same magnetic order, the pressure changes by +5.01 and −4.56 GPa, which is a bulk modulus of 239 GPa. Each 1% of volume changes a by 0.33% and c by 0.33%.", "The integral of the spin density's size, which is 1.10 μB per atom, changes by −0.68% when squeezed and by +0.66% when stretched, so d ln m/d ln V is 0.33. The net moment changes by −0.019 and +0.018 μB per formula unit.", "The remaining notes are on the crystal's structure and ground state.", "Learned potentials relaxed some other structures of this formula and put them higher, and DFT didn't calculate them, so one may still be lower."]}, "run_times": {"this_property": ["r²SCAN relaxation in a fixed cell, 5 runs (4 atoms, 4,000 k-points, spin-polarised, 1 step): 8 to 22 s each on 16 vCPUs, summing to 75 s."]}}